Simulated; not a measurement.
{"formula": "Lu2MoO6", "space_group": "I-42m", "property": "refractive index and optical absorption", "method": {"name": "r²SCAN by independent particles, moved to HSE06's gap, without excitons, local fields, phonons or spin–orbit coupling", "program": "dft", "known_error": "In our tests on 54 crystals with direct gaps over 1.2 eV, it missed the refractive index measured below the gap by 3% on average, while Abbe numbers were about a quarter too high, and absorption near the edge was often only half the measured."}, "notes": ["r²SCAN puts lutetium's filled 4f level too high, so it may form the valence top here or mix into it, where a real crystal's doesn't.", "The onsets share the error of HSE06's gap. In our tests on 35 oxides of early transition metals to which it gave over 4 eV, HSE06's gap was always wider than the measured one, mostly an edge of absorption, by 1.0 eV on average.", "Coordinates of k are in the reciprocal axes of the conventional cell.", "The remaining notes are on the crystal's structure and ground state.", "In a wide-gap oxide of Ti, V, Nb, Ta, Mo or W, the gap in r²SCAN is typically 0 to 15% below the measured edge of absorption, by our tests."], "structure": {"cell": {"a": 4.007, "c": 15.108}, "sites": [["Lu", "4e", 0, 0, 0.3144], ["Mo", "2a", 0, 0, 0], ["O", "4d", 0, 0.5, 0.25], ["O", "8i", 0.2458, 0.2458, 0.0718]], "relaxed_in": "r²SCAN", "starting_structure": "a calculated one from the Alexandria database"}, "values": {"refractive_index_at_long_wavelengths": 2.05, "electronic_permittivity": 4.19, "refractive_index_at_589_nm": 2.09, "refractive_index_at_589_nm_by_polarisation": {"across c": 2.08, "along c": 2.12}, "birefringence_at_long_wavelengths": 0.036, "birefringence_at_589_nm": 0.04, "abbe_number": 32, "onset_of_direct_absorption_at_1_per_μm_eV": 5.11, "onset_above_band_gap_eV": 0.25, "onset_of_direct_absorption_at_10_per_μm_eV": 5.26, "direct_absorption_at_589_nm_per_μm": 0, "efficiency_of_an_ideal_solar_cell_0.5_μm_thick_by_direct_absorption_percent": 0.0}, "ground_state": {"method": "r²SCAN", "program": "dft", "energy_above_hull_meV_per_atom": 63, "magnetic_order": "none"}, "notes_on_the_results": {"notes": ["Every transition is moved up by 1.18 eV, which makes the least direct gap 5.11 eV, as in HSE06. The band gap in HSE06 is 4.86 eV, and without phonons nothing is absorbed between the two.", "The transition across r²SCAN's least direct gap, at a point near k = (0.5, 0, 0), is weak: its Kane energy 2|p|²/m is 0.16 eV, as a mean over polarisations (0.01 across c and 0.44 along c). No transition at that point up to 3.0 eV higher has a mean Kane energy of 1 eV.", "The polarisations' onsets lie close together: their spread, from where one reaches 1 per μm to where all do, is 0.04 eV.", "Up to 12 eV, the mean ε₂, smoothed, has peaks of 5.3 at 6.1 eV, 4.7 at 7.7 eV, 6.7 at 10.0 eV and 5.0 at 11.2 eV.", "The remaining notes are on the crystal's structure and ground state.", "The crystal lies 63 meV per atom above another structure of this formula, one from the Materials Project in space group C2/c."]}, "run_times": {"this_property": ["HSE06 single point with band energies (9 atoms, 75 k-points, bands at 8 k-points): 23 s on 16 vCPUs (AMD EPYC).", "r²SCAN single point with independent-particle optics, 2 runs (9 atoms, 147 k-points): 16 s (1 k-point for the optics, 31 empty bands) and 97 s (42 empty bands) on 4 vCPUs (AMD EPYC).", "Together these used 14 vCPU-minutes."]}}